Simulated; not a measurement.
{"formula": "Sc2Co3Si", "space_group": "P6_3/mmc", "property": "magnetocrystalline anisotropy and orbital moments", "method": {"name": "r²SCAN with spin–orbit coupling, in the projected form, by second variation, summed by tetrahedra, without the spins' canting", "program": "dft", "known_error": "On 20 ferromagnetic metals in our tests, given their measured structures and orders, it had the measured easy direction for 16 and the anisotropy constant within a factor of two for 10, but another order can reverse its sign. r²SCAN has no unique form for spins that can tilt. On 60 random magnets with small cells, in the DFT code but with smearing, older PAW data and coarser k-meshes, the spin–orbit part in its multicollinear form, which we trust less, differed from the projected form's by a median of 21%, and had the other sign for 6."}, "notes": ["The anisotropy is for 0 K, and includes the dipolar energy. We haven't tested the orbital moments against measurements.", "The remaining notes are on the crystal's structure and ground state.", "r²SCAN puts the magnetic metals Cr, Fe and Co too low in energy beside many of their compounds, so one that has been made can seem unstable, most of all where that element is among its competing phases.", "r²SCAN can give a metal moments that are too large, or that the real one lacks, and can choose the wrong order."], "values": {"anisotropy_constant_MJ_per_m3": -0.049, "anisotropy_energy_meV_per_magnetic_atom": -0.0085, "easy_plane_at_right_angles_to": "c", "direction_is_clear_of_the_k_point_error": false, "orbital_moments_μB": {"spins along c": {"Sc": -0.01, "Co": 0.064}, "spins along a": {"Sc": -0.003, "Co": 0.064}}}, "structure": {"cell": {"a": 4.911, "c": 7.949}, "sites": [["Sc", "4f", "1/3", "2/3", 0.0668], ["Co", "6h", 0.8282, 0.6564, 0.25], ["Si", "2a", 0, 0, 0]], "relaxed_in": "r²SCAN", "starting_structure": "a calculated one from the Materials Project"}, "ground_state": {"method": "r²SCAN", "program": "dft", "energy_above_hull_meV_per_atom": 15, "magnetic_order": "antiferromagnetic"}, "notes_on_the_results": {"notes": ["In the calculated order, spins are parallel out to 2.53 Å, and opposed in all of the Co–Co pairs at 4.23 Å and in none at 4.25 Å. The real crystal's pattern can be another.", "Spin–orbit coupling is added to the collinear state by second variation. In r²SCAN the spin moments within atomic spheres are Sc ±0.15, Co ±1.45 μB.", "The spins come out lying in the plane at right angles to c. Along c they cost 0.0085 meV per magnetic atom more, so K = −0.049 MJ/m³, to within about 0.038 from the k-points and how they are summed. K is too near its error, so which direction is easier isn't settled.", "In meV per magnetic atom, the energy along a less that along c is made of +0.0087 from spin–orbit coupling in second variation with smearing, +0.0131 from removing the smearing and −0.0303 from the dipolar fields between the atoms (without a sample's shape). Half the change in each element's spin–orbit energy is Sc −0.0058, Co +0.0132, Si −0.0004. That splits what two elements cause together equally between them, and would add up to the first part if second order were exact. The shares leave out what removing the smearing adds, so they are at best a rough guide to which element causes the anisotropy.", "Orbital moments are means over a site's atoms, projected on orthogonalised (Löwdin) atomic orbitals, in second variation, and positive where parallel to the atom's spin.", "The dipolar part is summed over the spin density of the run without spin–orbit coupling. It leaves out each atom's field on itself, taking an atom to be all the points that lie nearest to it. With touching spheres as the atoms, it would be −0.0287 meV per magnetic atom, in place of −0.0303.", "In its projected form, r²SCAN sees the spin density only along the direction that is being tested, so a tilt of the spins away from that direction has no exchange field. Symmetry lets the spins cant when they lie along some of these directions. The projected form leaves out the energy of that canting, which can exceed the whole anisotropy, and reverse its sign.", "The finest k-mesh has 2,560 points. The directions' energies are summed on it by tetrahedra, which have no smearing but converge more slowly with the k-mesh. The density, the spin and orbital moments and the elements' shares have a Gaussian smearing of 0.1 eV. The PAW data and the cutoff, of 561 eV, are the defaults of the DFT code."]}, "run_times": {"this_property": ["r²SCAN single point (12 atoms, 320 k-points, spin-polarised): 50 s on 4 vCPUs (Intel Xeon).", "NumPy and SciPy, dipolar sum over the spin density: 10 s on 4 vCPUs (Intel Xeon).", "r²SCAN single point with force-theorem magnetic anisotropy, continued from the converged state (12 atoms, 320 k-points, 2,560-point k-mesh for the non-self-consistent bands, spin-polarised): 7.3 min on 4 vCPUs (Intel Xeon).", "Together these used 33 vCPU-minutes."]}}